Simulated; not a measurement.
{"formula": "RbTmS2", "space_group": "R-3m", "property": "orbital make-up of the electronic states", "method": {"name": "r²SCAN+rVV10, with Löwdin's projections of the states", "program": "our DFT code", "known_error": "In our tests on 61 crystals, our DFT code and VASP agreed within 0.05 eV on a centre and 1 point on a share nine times in ten, but another choice of orbitals often changes a share by 10 to 60% of itself, and typically moves a centre by 0.1 eV, or by 0.3 for an early metal's d and 0.7 for a metal's p."}, "notes": ["Our DFT code projects the states on free atoms' orbitals, made orthogonal by Löwdin's method, and our own script averages over energy, so counts and shares are approximate.", "A shell's centre is the mean energy of the middle 80% of its filled states, over all its element's atoms, and its marks are the means around their 10% and 90% points. Its count includes its share of the bonds, so a formally empty shell has one too.", "Energies are from the valence-band top, and states are counted down to −17 eV. A shell may have gaps between its marks, so its centre is a mean and needn't be a level. Weight in a distant band can pull a mark far out, and the centre too.", "The shares of the highest filled and the lowest empty state are means over any states that are degenerate with them. Those within 0.3 eV can differ, since a flatter band nearby can outweigh that state.", "The rest of the states lies in shells that aren't named, such as most elements' outer s, or in no orbital, as between the atoms. Most metals' empty p shells aren't projected on, so their neighbours' counts and shares take in part of that weight.", "The d shell of Tm is wide enough to take in part of the neighbours' states, so its weight in the filled states can be too high.", "These states are calculated without spin–orbit coupling, which would split Rb 4p.", "The remaining notes are on the crystal's structure and ground state.", "Tm is calculated as trivalent, with its 4f electrons held in the core, so their moment and levels are left out. Its PAW file is pslibrary's, regenerated with an added f projector that was set by agreement with VASP.", "The gap in r²SCAN+rVV10 is usually too narrow, but the 4f levels that are left out, above all Pr's and Tb's, can really lie inside a wide gap, and make the real one narrower still."], "values": {"filled_shells": {"Rb 4p": {"electrons_per_atom": 6.0, "centre_eV": -10.25, "lower_mark_eV": -10.9, "upper_mark_eV": -10.0}, "Tm 5d": {"electrons_per_atom": 1.8, "centre_eV": null, "lower_mark_eV": null, "upper_mark_eV": -1.2}, "S 3p": {"electrons_per_atom": 4.9, "centre_eV": -1.53, "lower_mark_eV": -2.7, "upper_mark_eV": -0.5}}, "shares_within_0.3_eV_of_the_valence_band_top_percent": {"S 3p": 96, "Tm 5d": 2, "the rest": 2}, "shares_within_0.3_eV_of_the_conduction_band_bottom_percent": {"Tm 5d": 68, "S 3p": 7, "the rest": 25}, "shares_of_the_highest_filled_state_percent": {"S 3p": 99, "the rest": 1}, "shares_of_the_lowest_empty_state_percent": {"Tm 5d": 68, "S 3p": 6, "the rest": 26}}, "structure": {"cell": {"a": 3.978, "c": 22.794}, "sites": [["Rb", "3a", 0, 0, 0], ["Tm", "3b", 0, 0, 0.5], ["S", "6c", 0, 0, 0.2304]], "relaxed_in": "r²SCAN+rVV10", "starting_structure": "a measured one from the Crystallography Open Database"}, "ground_state": {"method": "r²SCAN+rVV10", "program": "our DFT code", "energy_above_hull_meV_per_atom": 0, "magnetic_order_without_4f_moments": "none"}, "notes_on_the_results": {"notes": ["Part of Tm 5d lies far down, among the s bands, which pull its lower mark down to −11.4 eV, and can pull its centre too, which comes out at −3.12 eV, so neither is given as a value.", "The highest energy at which Rb 4p holds most of the states is −9.65 eV, and the next band begins 6.20 eV above that."]}, "run_times": {"this_property": ["Our DFT code, r²SCAN+rVV10 single point with density of states (4 atoms, 8×8×8 k-mesh, 16×16×16 k-mesh for the density of states): 9 s on 16 vCPUs (AMD EPYC)."]}}